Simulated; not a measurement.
{"formula": "Mn3O5F", "space_group": "C2/m", "property": "magnetic ground state among collinear orders", "method": {"name": "r²SCAN+U (U = 1.7 eV on Mn)", "program": "dft", "known_error": "On oxides and halides with a U in our tests, it told rightly whether a magnet has a net moment or is an antiferromagnet in 158 of 184, missed measured ordered moments by 0.3 μB on average, and gave an order to 10 of 11 that really have none. Its competing phases and elements may have used any of our builds. Put on one zero, their energies agreed within 0.13 meV per atom in nine of ten, but about one magnetic run in fifty ended in another state."}, "notes": ["The moments are spins alone, and a site's is that within a sphere whose radius is about 0.4 of its atom's shortest bond.", "A label such as Mn1 counts that element's sites, in the structure's order.", "The polarisation is averaged over about 0.1 eV."], "caution": "Some of these results are doubtful; see the notes after them.", "structure": {"cell": {"a": 8.701, "b": 6.206, "c": 7.106, "beta": 112.66}, "sites": [["Mn", "2a", 0, 0, 0], ["Mn", "2c", 0, 0, 0.5], ["Mn", "4i", 0.3187, 0, 0.3263], ["Mn", "4i", 0.328, 0, 0.8447], ["O", "4g", 0, 0.3063, 0], ["O", "4i", 0.0948, 0, 0.2922], ["O", "4i", 0.2278, 0, 0.0358], ["O", "8j", 0.1705, 0.1951, 0.664], ["F", "4i", 0.4414, 0, 0.6357]], "relaxed_in": "r²SCAN+U (U = 1.7 eV on Mn)", "starting_structure": "a calculated one from the Materials Project"}, "values": {"magnetic_order": "ferromagnetic", "kind_of_order_is_decided_in_this_method": false, "net_moment_μB_per_formula_unit": 10.0, "magnetisation_T": 1.32, "site_moments_μB": {"Mn1": 2.83, "Mn2": 2.92, "Mn3": 3.1, "Mn4": 2.94, "O1": -0.03, "O2": -0.08, "O3": -0.1, "O4": -0.06}, "spin_polarisation_at_fermi_level_percent": 100, "whole_band_gap_of_the_insulating_spin_eV": 2.52, "list_of_orders": [{"order": "parallel spins", "energy_meV_per_magnetic_atom": 0}, {"order": "spins opposed in none of the Mn1–Mn3 pairs at 2.85 Å, none of the Mn4–Mn4 pairs at 2.96 Å, none of the Mn2–Mn4 pairs at 2.96 Å, all of the Mn3–Mn4 pairs at 3.40 Å, 2/3 of the Mn1–Mn4 pairs at 3.44 Å, all of the Mn2–Mn3 pairs at 3.48 Å and none of the Mn1–Mn2 pairs at 3.55 Å", "energy_meV_per_magnetic_atom": 4.2}, {"order": "spins opposed in none of the Mn1–Mn3 pairs at 2.85 Å, all of the Mn4–Mn4 pairs at 2.96 Å, none of the Mn2–Mn4 pairs at 2.96 Å, half of the Mn3–Mn4 pairs at 3.40 Å, 1/3 of the Mn1–Mn4 pairs at 3.44 Å, half of the Mn2–Mn3 pairs at 3.48 Å and none of the Mn1–Mn2 pairs at 3.55 Å", "energy_meV_per_magnetic_atom": 5.9}, {"order": "spins opposed in all of the Mn1–Mn3 pairs at 2.85 Å, none of the Mn4–Mn4 pairs at 2.96 Å, none of the Mn2–Mn4 pairs at 2.96 Å, none of the Mn3–Mn4 pairs at 3.40 Å, all of the Mn1–Mn4 pairs at 3.44 Å, none of the Mn2–Mn3 pairs at 3.48 Å and all of the Mn1–Mn2 pairs at 3.55 Å", "energy_meV_per_magnetic_atom": 28}]}, "ground_state": {"method": "r²SCAN+U", "program": "dft", "energy_above_hull_meV_per_atom": 43}, "notes_on_the_results": {"notes": ["By their coarse meshes of k-points, the list's energies can be several meV off.", "Another structure of this formula, one from the Materials Project in space group P-1, lies 9 meV per atom below the crystal.", "The magnetic order is undecided, since the lowest states are too close to rank with confidence. One of them has opposed spins and no net moment, and the values are for another.", "This is the lowest state found from 29 collinear starts. The list's distances and energies, per Mn, are from rougher runs with fewer k-points, on the structure relaxed from parallel spins. With the two compared states relaxed and with the full k-points, the best other state lies 0.4 meV per Mn higher. The list leaves out further states, from +11.2 up.", "The electrons with a U may settle in several states, and this is the lowest that a search found in this cell.", "It is a half-metal, with its gap in the minority spin.", "The crystal comes out as a metal with its U, which suits insulators: a U favours moments, and an order of charges or orbitals that would open a gap can be missed."]}}